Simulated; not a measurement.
{"formula": "La4InSnO", "space_group": "Cmcm", "property": "plasma frequency and Fermi velocity", "method": {"name": "r²SCAN", "program": "The DFT code and BoltzTraP2 26.3.1", "known_error": "In our tests on 28 metals, its plasma frequencies missed the measured ones by 13% in the median and were mostly too high, most of all in the magnets Fe and FeSn, at 1.7 and 2.6 times the measured."}, "notes": ["BoltzTraP2 interpolated the bands from 606 irreducible k-points. The sums over the Fermi surface are at 300 K, without spin–orbit coupling. The plasma frequency is Drude's, unscreened. All electrons are taken to have one mean free path λ, which isn't calculated. Correlations that make electrons heavier are left out.", "These are the figures of the magnetic order that is given, and can change much with that order."], "caution": "The crystal's structure or ground state is in some doubt; see the notes after the results.", "values": {"plasma_frequency_eV": 1.94, "rms_fermi_velocity_1e5_m_per_s": 2.3, "resistivity_times_mean_free_path_1e-16_ohm_m2": 33.6, "lowest_plasma_frequency_eV": 1.82, "highest_plasma_frequency_eV": 2.12, "resistivity_times_mean_free_path_along_best_axis_1e-16_ohm_m2": 27.6, "resistivity_times_mean_free_path_along_worst_axis_1e-16_ohm_m2": 38.2, "spin_polarisation_of_current_percent": -1}, "structure": {"cell": {"a": 6.893, "b": 17.795, "c": 6.882}, "sites": [["La", "4c", 0, 0.0652, 0.25], ["La", "4c", 0, 0.4213, 0.25], ["La", "8d", 0.25, 0.25, 0], ["In", "4c", 0, 0.8851, 0.25], ["Sn", "4c", 0, 0.6114, 0.25], ["O", "4c", 0, 0.2728, 0.25]], "relaxed_in": "r²SCAN", "starting_structure": "a calculated one from the Alexandria database"}, "ground_state": {"method": "r²SCAN", "program": "dft", "energy_above_hull_meV_per_atom": 71, "magnetic_order": "ferromagnetic"}, "notes_on_the_results": {"notes": ["The plasma frequency is 2.12 eV along c, 1.84 along a and 1.82 along b, with a root mean square of 1.94.", "The resistivity times λ is 27.6 × 10⁻¹⁶ Ω m² along c, 37.4 along b and 38.2 along a, with a harmonic mean of 33.6.", "The mean plasma frequency is 1.36 eV for the majority spin and 1.38 eV for the minority spin, which add in squares. In these sums the two spins have 0.60 and 0.21 states per eV and atom, with root-mean-square velocities of 1.88 and 3.22 × 10⁵ m/s. With one relaxation time, the current's spin polarisation is 1%, in favour of the minority spin.", "The remaining notes are on the crystal's structure and ground state.", "DFT often gives a metal weak moments that the real one lacks, so this one's may not be real."]}, "run_times": {"this_property": ["r²SCAN single point with band energies, 7 runs (14 atoms, 200 k-points, spin-polarised): from 43 s (bands at 98 k-points) to 3.3 min (bands at 606 k-points) on 16 vCPUs, summing to 12 min.", "BoltzTraP2, band interpolation and Boltzmann transport, 4 runs (14 atoms): from 4 s (17 bands, 98 irreducible k-points) to 7 s (17 bands, 606 irreducible k-points) on 4 vCPUs (AMD EPYC), summing to 22 s.", "Together these used 3.2 vCPU-hours."]}}